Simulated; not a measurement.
{"material": "amorphous Si₅₁Al₂₃B₁₆Ca₁₀ oxynitride with 29% N", "family": "silicate glasses and oxynitrides", "design": {"base": "Si", "second": "Ca", "second_percent": 10, "third": "Al", "third_percent": 23, "fourth": "B", "fourth_percent": 16, "nitrogen": 29}, "nominal_atomic_percent": {"Al": 9.24, "B": 6.43, "Ca": 4.02, "N": 17.35, "O": 42.48, "Si": 20.49}, "method": "One cell of this glass, which learned potentials quenched from the melt and DFT then relaxed. One cell's values scatter about the glass's. Springs kept the hot anions from pairing. So fast a quench leaves more disorder than a real glass has, and the composition may really crystallise or unmix. VASP then calculated the cells in r²SCAN+rVV10 at one k-point, without spin. A cell counts as relaxed if no force is over 0.15 eV/Å. A learned potential proposes how the ions follow a strain or a field, and directions in which it slides are pinned. That can leave one cell's modulus a fifth too high. The moduli are Voigt's averages, an upper bound. Neighbours are counted within 1.32 times the cation's usual distance to its three nearest anions, and their means are over the cations. The mean bond length averages each kind of bond's median. The formation energy is from the elements' crystals and molecules, whose runs had their own cutoff and k-meshes, with no correction. The electrons' responses are plain r²SCAN's. The spectrum is of independent electrons on a finer mesh, with the empty bands raised by HSE06's shift. Tauc's line is fitted where α is 30,000 to 200,000 per cm, and no gap is given where it ends well below the cells' lowest transitions. The index is at 633 nm, from ε∞ in a finite field, with that spectrum's dispersion.", "check_against_measurements": {"summary": "Against measurements on dense films and bulk glasses of oxides and oxynitrides, this method's mean error, and its root-mean-square error in a change, were: density 1% low and 5% (45 cases); Young's modulus 18% low and 21% (29 cases); index 1% high and 3% (34 cases); dielectric constant κ 3% low and 37% (76 cases); Tauc gap 13% low and 23% (31 cases, and 1 with no value). Over amorphous materials of all sorts, they were 1% high and 2% for 50 bond lengths, and 1% high and 13% for 53 coordination numbers. No formation energy or thermal conductivity was compared.", "properties": {"density": {"bar": "met", "least_change_taken_as_resolved": "12%"}, "Young's modulus": {"bar": "missed, with an error in a change of 21% (23% among films), against a bar of 11% and 64% for predicting no change", "least_change_taken_as_resolved": "26%"}, "refractive index": {"bar": "missed, with an error in a change of 4.1% among films, against a bar of 3.5% and 19% for predicting no change", "least_change_taken_as_resolved": "7%"}, "dielectric constant κ": {"bar": "missed, with an error in a change of 37% (45% among films), against a bar of 15% and 90% for predicting no change", "least_change_taken_as_resolved": "45%"}, "Tauc gap": {"bar": "missed, with an error in a change of 23%, against a bar of 9% and 39% for predicting no change", "least_change_taken_as_resolved": "26%"}, "mean bond length": {"bar": "missed, with an error in a change of 2.7% among films, against a bar of 2% and 22% for predicting no change", "least_change_taken_as_resolved": "4%"}, "mean coordination number": {"bar": "missed, with an error in a change of 13% (15% among films), against a bar of 10% and 69% for predicting no change", "least_change_taken_as_resolved": "17%"}}}, "caution": "Some of these results are doubtful; see the notes after them.", "atoms_in_the_cell": {"Al": 10, "B": 7, "Ca": 4, "N": 17, "O": 44, "Si": 20}, "density_g_per_cm3": 2.615, "youngs_modulus_gpa": 107.376, "mean_coordination": 4.146, "mean_bond_length_angstrom": 1.794, "formation_energy_ev_per_atom": -2.428, "static_dielectric_constant": 6.943, "refractive_index": 1.679, "tauc_gap_ev": 4.857, "bulk_modulus_gpa": 66.35, "shear_modulus_gpa": 43.639, "electronic_dielectric_constant": 2.767, "hse06_gap_between_levels_at_gamma_ev": 4.772, "failures": [], "structure_from_the_learned_potential": {"cubic_cell_side_angstrom": 10.863, "positions_angstrom": {"Al": [[3.596, 5.086, 4.739], [6.695, 0.906, 4.759], [6.244, 9.549, 0.035], [2.397, 4.621, 1.859], [6.438, 5.123, 5.316], [7.963, 0.414, 1.916], [1.359, 7.801, 1.929], [5.278, 5.96, 10.654], [3.945, 9.492, 2.357], [0.074, 6.22, 0.427]], "B": [[7.479, 7.52, 9.718], [5.986, 3.425, 9.606], [5.017, 5.686, 2.75], [10.356, 1.511, 6.899], [6.135, 9.578, 3.148], [8.934, 5.484, 9.696], [8.494, 9.166, 3.64]], "Ca": [[10.488, 6.913, 8.047], [5.344, 8.057, 5.551], [0.741, 1.106, 1.705], [8.399, 7.628, 1.366]], "N": [[10.304, 3.603, 4.276], [9.255, 2.424, 7.011], [7.547, 4.196, 7.065], [7.04, 0.353, 0.364], [9.671, 4.515, 9.051], [3.637, 1.968, 7.233], [2.081, 10.705, 8.137], [9.258, 1.624, 2.366], [3.711, 6.703, 10.051], [9.467, 8.966, 4.733], [7.717, 2.427, 4.672], [4.924, 4.057, 5.512], [5.936, 4.827, 9.33], [7.9, 8.856, 9.946], [8.056, 6.451, 8.882], [2.335, 3.743, 5.164], [2.981, 8.368, 1.377]], "O": [[10.677, 7.836, 1.055], [4.633, 9.313, 10.259], [1.065, 8.438, 3.515], [8.549, 0.425, 8.97], [5.762, 9.24, 1.782], [6.247, 1.694, 6.494], [1.966, 6.408, 7.669], [2.459, 10.417, 5.414], [0.995, 6.059, 9.845], [6.219, 6.319, 6.752], [3.242, 8.475, 6.919], [2.893, 0.035, 2.736], [3.695, 5.175, 2.945], [3.106, 6.682, 5.211], [5.908, 0.607, 8.806], [5.54, 5.687, 1.531], [9.22, 5.849, 0.158], [0.742, 1.995, 7.269], [2.24, 2.153, 9.536], [4.822, 2.743, 9.885], [6.492, 7.257, 10.645], [10.384, 6.43, 4.2], [10.007, 5.15, 6.461], [7.603, 10.597, 5.664], [2.065, 8.649, 9.708], [1.485, 3.317, 2.555], [1.27, 1.455, 4.189], [0.742, 7.851, 6.045], [8.075, 5.233, 4.553], [10.563, 9.367, 9.055], [7.186, 8.713, 3.77], [1.287, 5.947, 1.708], [5.572, 6.1, 3.957], [10.177, 0.243, 6.39], [0.959, 0.066, 10.734], [3.988, 1.576, 4.629], [4.894, 9.445, 3.884], [2.989, 4.461, 8.805], [8.796, 9.705, 2.425], [4.658, 10.441, 6.848], [3.086, 3.941, 0.478], [8.801, 9.083, 7.392], [7.165, 2.691, 9.591], [6.602, 0.166, 3.182]], "Si": [[7.205, 1.061, 9.745], [7.668, 2.648, 6.372], [3.408, 8.303, 10.595], [9.289, 4.068, 7.541], [1.147, 3.118, 4.139], [1.187, 9.987, 9.507], [3.757, 2.868, 5.709], [2.479, 5.949, 9.185], [2.258, 7.309, 6.393], [9.081, 2.544, 3.683], [2.118, 1.551, 8.037], [9.646, 5.132, 4.842], [5.088, 1.008, 7.501], [2.704, 0.621, 4.222], [3.301, 3.322, 9.903], [8.956, 9.709, 8.926], [10.849, 7.965, 4.567], [9.025, 9.984, 6.049], [6.838, 5.466, 8.037], [3.041, 10.077, 6.885]]}}, "structure_relaxed_by_dft": {"cubic_cell_side_angstrom": 10.846, "positions_angstrom": {"Al": [[3.601, 5.089, 4.732], [6.68, 0.901, 4.749], [6.228, 9.535, 0.031], [2.392, 4.619, 1.856], [6.416, 5.134, 5.306], [7.96, 0.418, 1.906], [1.36, 7.797, 1.93], [5.271, 5.947, 10.647], [3.93, 9.479, 2.347], [0.068, 6.212, 0.436]], "B": [[7.467, 7.506, 9.697], [5.989, 3.417, 9.592], [5.004, 5.69, 2.747], [10.334, 1.503, 6.897], [6.122, 9.564, 3.138], [8.917, 5.473, 9.688], [8.474, 9.152, 3.641]], "Ca": [[10.478, 6.909, 8.045], [5.368, 8.092, 5.564], [0.744, 1.122, 1.679], [8.39, 7.65, 1.348]], "N": [[10.285, 3.615, 4.258], [9.239, 2.42, 6.994], [7.536, 4.191, 7.07], [7.029, 0.352, 0.363], [9.668, 4.512, 9.051], [3.633, 1.959, 7.23], [2.087, 10.684, 8.133], [9.253, 1.636, 2.343], [3.712, 6.687, 10.023], [9.452, 8.959, 4.726], [7.712, 2.418, 4.657], [4.923, 4.05, 5.5], [5.93, 4.816, 9.322], [7.911, 8.835, 9.943], [8.048, 6.439, 8.857], [2.334, 3.746, 5.154], [2.983, 8.344, 1.369]], "O": [[10.663, 7.836, 1.053], [4.624, 9.305, 10.219], [1.077, 8.431, 3.517], [8.562, 0.421, 8.961], [5.742, 9.225, 1.77], [6.233, 1.694, 6.467], [1.953, 6.388, 7.662], [2.45, 10.386, 5.402], [0.993, 6.031, 9.842], [6.198, 6.323, 6.745], [3.238, 8.454, 6.923], [2.874, 0.035, 2.724], [3.681, 5.176, 2.938], [3.081, 6.677, 5.193], [5.929, 0.587, 8.774], [5.545, 5.668, 1.534], [9.198, 5.854, 0.167], [0.737, 1.989, 7.282], [2.243, 2.135, 9.545], [4.826, 2.724, 9.873], [6.471, 7.254, 10.619], [10.373, 6.43, 4.2], [9.997, 5.146, 6.463], [7.566, 10.56, 5.661], [2.057, 8.617, 9.692], [1.482, 3.309, 2.542], [1.251, 1.455, 4.188], [0.731, 7.85, 6.055], [8.056, 5.24, 4.562], [10.558, 9.327, 9.012], [7.167, 8.686, 3.763], [1.279, 5.943, 1.717], [5.542, 6.11, 3.964], [10.155, 0.23, 6.391], [0.933, 0.059, 10.703], [3.966, 1.571, 4.624], [4.877, 9.438, 3.878], [2.984, 4.436, 8.782], [8.781, 9.694, 2.423], [4.656, 10.416, 6.826], [3.101, 3.952, 0.477], [8.768, 9.052, 7.384], [7.169, 2.682, 9.568], [6.599, 0.163, 3.172]], "Si": [[7.212, 1.052, 9.727], [7.652, 2.655, 6.352], [3.408, 8.283, 10.573], [9.28, 4.055, 7.541], [1.144, 3.121, 4.132], [1.188, 9.957, 9.483], [3.75, 2.871, 5.703], [2.476, 5.926, 9.173], [2.25, 7.294, 6.39], [9.068, 2.551, 3.661], [2.118, 1.547, 8.038], [9.633, 5.131, 4.843], [5.087, 1.002, 7.484], [2.684, 0.616, 4.214], [3.305, 3.307, 9.894], [8.955, 9.685, 8.911], [10.836, 7.966, 4.567], [8.998, 9.96, 6.047], [6.823, 5.464, 8.023], [3.035, 10.054, 6.875]]}}, "notes_on_the_results": {"known_limit": "Over the 6 cells of amorphous Si₅₁Al₂₃B₁₆Ca₁₀ oxynitride with 29% N, 2 of the 38 B atoms have only two neighbours. The learned potential's fast quench often leaves such atoms, so boron's coordination here, and the properties that depend on it, needn't be a real glass's."}, "run_times": ["melt and quench on the learned potential PET-MAD-S 1.6 (with VASP's single points, to correct its pressure), 6 runs (97 to 102 atoms): 6,095 to 7,608 s each on 4 vCPUs (AMD EPYC).", "r²SCAN+rVV10 relaxation in VASP, 6 runs (97 to 102 atoms): 194 to 420 s each on 16 vCPUs (AMD EPYC, Intel Xeon).", "r²SCAN response to a field in VASP, 4 runs (97 to 102 atoms): 770 to 1,255 s each on 16 vCPUs (AMD EPYC).", "r²SCAN+rVV10 force constants in VASP, 4 runs (97 to 102 atoms): 368 to 760 s each on 16 vCPUs (AMD EPYC, Intel Xeon).", "r²SCAN+rVV10 elastic constants in VASP, 6 runs (97 to 102 atoms): 667 to 954 s each on 16 vCPUs (AMD EPYC, Intel Xeon).", "HSE06 levels in VASP, 4 runs (97 to 102 atoms): 125 to 153 s each on 16 vCPUs (AMD EPYC).", "r²SCAN optical spectrum in VASP, 4 runs (97 to 102 atoms): 553 to 581 s each on 16 vCPUs (AMD EPYC)."]}